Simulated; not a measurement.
{"formula": "Hf4MnCo3", "space_group": "Pmmm", "property": "relaxed structure and formation energy", "method": {"name": "r²SCAN", "program": "our DFT code", "known_error": "On magnetic metals in our tests, it missed measured formation enthalpies by 0.08 eV per atom and volumes by 2% on average. Its competing phases and elements may have used any of our builds. Put on one zero, their energies agreed within 0.13 meV per atom in nine of ten, but about one magnetic run in fifty ended in another state."}, "notes": ["A learned potential took the relaxation's first steps, and DFT finished it. No distortion of lower symmetry was looked for, except any that an order of spins or orbitals brings, so the crystal may be unstable against one.", "The values with spin–orbit coupling rest on a further run, with no atom moved and the spins started along c. All the others leave it out. In our tests on six compounds, our DFT code and VASP differed by 0.01 eV per atom on average in the coupling's effect on the formation energy.", "The hull is built from a list of measured and predicted phases of these elements, in the same method. Most of those were relaxed by a learned potential and then loosely by DFT, which in a few left the potential's cell as it was.", "In our tests the cohesive energies of 22 transition metals missed by 0.4 eV per atom on average, and a compound carries its elements' errors in proportion.", "The states at the Fermi level are averaged over about 0.1 eV.", "A label such as Hf1 counts that element's sites, in the structure's order.", "The formation energy is relative to hcp Hf, antiferromagnetic δ-Mn (lower in r²SCAN than its usual form) and ferromagnetic fcc Co (lower in r²SCAN than its usual form).", "Our list of phases has no other structure of this formula, so none was compared.", "r²SCAN puts the magnetic metals Cr, Fe and Co too low in energy beside many of their compounds, so one that has been made can seem unstable, most of all where that element is among its competing phases. In our tests, the formation energies of CoSb, Co₂P, Zr₂Co, HfCo₂, FeGe, FeSi and Cr₃Si lay about 0.1 to 0.2 eV per atom above measured ones, but those of Pt's alloys with Cr or Fe (CrPt₃, FePt, FePt₃ and Fe₃Pt) lay about as far below.", "r²SCAN can give a metal moments that are too large, or that the real one lacks, and can choose the wrong order."], "structure": {"cell": {"a": 3.157, "b": 4.472, "c": 8.922}, "sites": [["Hf", "1a", 0, 0, 0], ["Hf", "1c", 0, 0, 0.5], ["Hf", "2r", 0, 0.5, 0.2451], ["Mn", "1f", 0.5, 0.5, 0], ["Co", "1h", 0.5, 0.5, 0.5], ["Co", "2s", 0.5, 0, 0.2502]], "relaxed_in": "r²SCAN", "before_relaxation": {"source": "a calculated one from the Alexandria database", "space_group": "Pmmm", "cell": {"a": 3.156, "b": 4.467, "c": 8.915}, "sites": [["Hf", "1a", 0, 0, 0], ["Hf", "1c", 0, 0, 0.5], ["Hf", "2r", 0, 0.5, 0.2461], ["Mn", "1f", 0.5, 0.5, 0], ["Co", "1h", 0.5, 0.5, 0.5], ["Co", "2s", 0.5, 0, 0.2509]]}}, "values": {"formation_energy_eV_per_atom": -0.307, "energy_above_hull_meV_per_atom": 38, "cohesive_energy_eV_per_atom": 5.66, "band_gap_eV": 0.0, "states_at_fermi_level_per_eV_per_atom": 0.36, "unenhanced_sommerfeld_coefficient_mJ_per_K2_per_mol_of_atoms": 0.84, "density_g_per_cm3": 12.47, "volume_Å3_per_atom": 15.74, "magnetic_order": "ferromagnetic", "kind_of_order_is_decided_in_this_method": true, "net_moment_μB_per_formula_unit": 2.33, "formation_energy_with_spin_orbit_eV_per_atom": -0.318, "band_gap_with_spin_orbit_eV": 0.0, "states_at_fermi_level_with_spin_orbit_per_eV_per_atom": 0.36, "dimensions_of_bonding": 3, "is_polar": false, "nearest_neighbours_Å": {"Hf–Mn": 2.7, "Hf–Co": 2.73}, "neighbours": {"Hf1": "4 Co at 2.73 Å, 4 Mn at 2.74 Å and 6 Hf (4 at 3.13 and 2 at 3.16 Å)", "Hf2": "8 Co (4 at 2.73 and 4 at 2.74 Å) and 6 Hf (2 at 3.16 and 4 at 3.19 Å)", "Hf3": "2 Mn at 2.70 Å, 6 Co (4 at 2.74 and 2 at 2.77 Å) and 6 Hf (2 at 3.13, 2 at 3.16 and 2 at 3.19 Å)", "Mn": "8 Hf (4 at 2.70 and 4 at 2.74 Å), 2 Mn at 3.16 Å and 4 Co at 3.16 Å", "Co1": "8 Hf (4 at 2.74 and 4 at 2.77 Å) and 6 Co at 3.16 Å", "Co2": "8 Hf (4 at 2.73 and 4 at 2.74 Å), 4 Co at 3.16 Å and 2 Mn at 3.16 Å"}, "lowest_mixture_of_other_formulas": [{"formula": "HfCo", "space_group": "Pm-3m", "share_of_atoms": 0.75, "formation_energy_eV_per_atom": -0.412, "structure_is_from": "the Materials Project"}, {"formula": "HfMn2", "space_group": "P6_3/mmc", "share_of_atoms": 0.188, "formation_energy_eV_per_atom": -0.192, "structure_is_from": "the Materials Project"}, {"formula": "Hf", "share_of_atoms": 0.062}], "energy_above_that_mixture_meV_per_atom": 38}, "notes_on_the_results": {"notes": ["The relaxed crystal is itself among the listed phases, one from Alexandria."]}, "run_times": {"relaxation_and_ground_state": ["The learned potential PET-OMat, first guess at the structure, which DFT may not use (8 atoms): 12 s on 4 vCPUs (AMD EPYC).", "Our DFT code, r²SCAN single point, 14 runs (8 atoms): from 16 s (378 k-points, light settings) to 43 s (400 k-points, spin-polarised, light settings) on 4 vCPUs (AMD EPYC), summing to 7.9 min.", "Our DFT code, r²SCAN single point, 22 runs (spin-polarised): from 18 s (8 atoms, 704 k-points) to 80 s (16 atoms, 352 k-points) on 16 vCPUs (AMD EPYC), summing to 14 min.", "Our DFT code, r²SCAN relaxation, 7 runs (spin-polarised): from 18 s (8 atoms, 288 k-points, 5 steps) to 91 s (16 atoms, 352 k-points, 5 steps) on 16 vCPUs (AMD EPYC), summing to 5.0 min.", "Our DFT code, r²SCAN single point (8 atoms, 288 k-points, spin-polarised, light settings): 71 s on 4 vCPUs (AMD EPYC).", "Our DFT code, r²SCAN single point (16 atoms, 144 k-points, spin-polarised, light settings): 15 min on 16 vCPUs (AMD EPYC).", "Our DFT code, r²SCAN single point with band energies (8 atoms, 704 k-points, bands at 308 k-points, spin-polarised): 34 s on 16 vCPUs (AMD EPYC).", "Our DFT code, r²SCAN single point with density of states (8 atoms, 180 k-points, 1,440-point k-mesh for the density of states, spin-polarised): 17 s on 16 vCPUs (AMD EPYC).", "Our DFT code, r²SCAN+SOC single point with density of states (8 atoms, 180 k-points, 1,440-point k-mesh for the density of states): 43 s on 16 vCPUs (AMD EPYC).", "Together these used 10 vCPU-hours."]}}